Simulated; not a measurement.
{"formula": "LiCeF5", "space_group": "I4_1/a", "property": "band gap under pressure", "method": {"name": "r²SCAN, from cells of slightly less and more volume with the shape and atoms relaxed, at 0 K", "program": "dft", "known_error": "In our tests of r²SCAN on nine mostly stiff crystals without moments, the gap's dE/d ln V was on average 1.0 eV from the measured one and its dE/dP 7 meV per GPa, though a soft crystal's error per GPa can be many times that."}, "notes": ["The remaining notes are on the crystal's structure and ground state.", "The gap of a halide in r²SCAN is typically 25 to 35% too narrow, by our tests."], "caution": "Some of these results are doubtful; see the notes after them.", "structure": {"origin_choice": 2, "cell": {"a": 14.736, "c": 6.524}, "sites": [["Li", "16f", 0.0719, 0.1662, 0.2683], ["Ce", "16f", 0.0626, 0.0559, 0.7445], ["F", "16f", 0.0357, 0.0516, 0.3685], ["F", "16f", 0.0488, 0.1659, 0.9807], ["F", "16f", 0.0675, 0.3592, 0.6791], ["F", "16f", 0.0764, 0.4596, 0.0037], ["F", "16f", 0.1577, 0.4563, 0.3949]], "relaxed_in": "r²SCAN", "starting_structure": "a calculated one from the Materials Project"}, "values": {"gap_slope_with_pressure_meV_per_GPa": 2.2, "gap_slope_with_log_volume_eV": -0.13, "least_direct_gap_slope_with_log_volume_eV": -0.73, "hydrostatic_bulk_modulus_GPa": 57.7}, "ground_state": {"method": "r²SCAN", "program": "dft", "energy_above_hull_meV_per_atom": 0, "band_gap_eV": 2.76, "magnetic_order": "none"}, "notes_on_the_results": {"notes": ["With 2% less and more volume (steps of 0.02 in ln V), and the shape and atoms relaxed, the pressure changes by +1.30 and −1.01 GPa, which is a bulk modulus of 57.7 GPa. Each 1% of volume changes a by 0.34% and c by 0.33%.", "The r²SCAN gap changes by 0 meV when squeezed and by −5 meV when stretched, so dE/d ln V is −0.13 eV and dE/dP is 2.2 meV per GPa. The two sides differ, so that slope is rough.", "The least direct gap changes by +14 meV when squeezed and by −15 meV when stretched, so its dE/d ln V is −0.73 eV and its dE/dP is 12.7 meV per GPa.", "A slope of under 1 eV in the volume is within the method's error, so even its sign is unsure."]}, "run_times": {"this_property": ["r²SCAN relaxation in a fixed cell, 7 runs (56 atoms, 81 k-points): from 30 s (1 step) to 2.1 min (6 steps) on 16 vCPUs (Intel Xeon), summing to 8.5 min.", "r²SCAN single point with band energies, 3 runs (56 atoms, 24 k-points): from 17 s (bands at 14 k-points) to 27 s (bands at 13 k-points) on 16 vCPUs (Intel Xeon), summing to 66 s.", "Together these used 2.6 vCPU-hours."]}}